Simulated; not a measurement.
{"formula": "Eu2VO4(SO4)", "space_group": "I-4m2", "property": "plasma frequency and Fermi velocity", "method": {"name": "r²SCAN", "program": "The DFT code and BoltzTraP2 26.3.1", "known_error": "In our tests on 28 metals, its plasma frequencies missed the measured ones by 13% in the median and were mostly too high, most of all in the magnets Fe and FeSn, at 1.7 and 2.6 times the measured."}, "notes": ["BoltzTraP2 interpolated the bands from 488 irreducible k-points. The sums over the Fermi surface are at 300 K, without spin–orbit coupling, averaged over magnetic domains. The plasma frequency is Drude's, unscreened. All electrons are taken to have one mean free path λ, which isn't calculated. Correlations that make electrons heavier are left out.", "r²SCAN puts europium's filled 4f states too high, so the real crystal may be a semiconductor, with no Fermi surface.", "These are the figures of the magnetic order that is given, and can change much with that order.", "The remaining notes are on the crystal's structure and ground state.", "r²SCAN can make the volume of a compound of divalent Eu 5% too small. It also binds trivalent Eu too weakly, by about 0.6 eV for each Eu atom beyond its usual error, in our test against measurement.", "r²SCAN can choose the wrong magnetic order in a metal."], "caution": "Some of these results are doubtful; see the notes after them.", "values": {"plasma_frequency_eV": 0.13, "rms_fermi_velocity_1e5_m_per_s": 0.08, "resistivity_times_mean_free_path_1e-16_ohm_m2": 265, "lowest_plasma_frequency_eV": 0.09, "highest_plasma_frequency_eV": 0.15, "resistivity_times_mean_free_path_along_best_axis_1e-16_ohm_m2": 216, "resistivity_times_mean_free_path_along_worst_axis_1e-16_ohm_m2": 490}, "structure": {"cell": {"a": 7.283, "c": 6.338}, "sites": [["Eu", "2a", 0, 0, 0], ["Eu", "2c", 0, 0.5, 0.25], ["V", "2b", 0, 0, 0.5], ["S", "2d", 0, 0.5, 0.75], ["O", "8i", 0.1817, 0, 0.6715], ["O", "8i", 0.3374, 0, 0.1096]], "relaxed_in": "r²SCAN", "starting_structure": "a calculated one, made by putting other elements into a structure from the Materials Project or the Crystallography Open Database and relaxing it with the learned potential PET-OMat"}, "ground_state": {"method": "r²SCAN", "program": "dft", "energy_above_hull_meV_per_atom": 0, "magnetic_order": "antiferromagnetic"}, "notes_on_the_results": {"notes": ["The plasma frequency is 0.15 eV in the ab plane and 0.09 along c, with a root mean square of 0.13. On their own k-mesh, these sums have 1.38 states per eV and atom at the Fermi level.", "The resistivity times λ is 216 × 10⁻¹⁶ Ω m² in the ab plane and 490 along c, with a harmonic mean of 265.", "A plasma frequency under 0.2 eV may be mostly the k-mesh's noise.", "The remaining notes are on the crystal's structure and ground state.", "Its Eu has a moment of about 6 μB, which marks it as trivalent, or nearly so. The real trivalent ion has no moment in its ground state, since its orbital moment, which is left out here, cancels its spin. r²SCAN also puts its one empty majority-spin 4f level at or just above the Fermi level, which closes any real gap or makes it far too narrow.", "The ground state's Fermi level lies less than 0.1 eV above a gap of about 0.3 eV, with 2 electrons between them for every 24 atoms, and less than 0.1 eV below a gap of about 1.4 eV, with 2 holes between them for every 24 atoms. r²SCAN puts europium's filled 4f states too high, which often closes a gap. In that functional the crystal's electrons nearly fill whole bands, so the real one may well be a semiconductor."]}, "run_times": {"this_property": ["r²SCAN single point with band energies, 5 runs (24 atoms, 256 k-points, spin-polarised): from 3.9 min (bands at 73 k-points) to 7.6 min (bands at 320 k-points) on 16 vCPUs (Intel Xeon), summing to 26 min.", "BoltzTraP2, band interpolation and Boltzmann transport, 3 runs (24 atoms, 10 bands): from 3 s (73 irreducible k-points) to 4 s (488 irreducible k-points) on 4 vCPUs (Intel Xeon), summing to 10 s.", "Together these used 6.9 vCPU-hours."]}}